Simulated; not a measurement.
{"formula": "NiSbO2", "space_group": "C222_1", "property": "effective masses", "method": {"name": "r²SCAN+U without spin–orbit coupling or phonons, as the bare bands' conductivity masses, averaged over each edge's carriers at 300 K", "program": "The DFT code and BoltzTraP2 26.3.1", "known_error": "We have no test on magnets, whose masses depend strongly on the functional and the U."}, "notes": ["A carrier's mass is the harmonic mean over directions.", "The distance to the next band is the least at one k-point, among the states within 0.1 eV of the edge.", "The moments are held in their order, which a real crystal may have lost at 300 K. Another order, even of nearly the same energy, can halve or double a heavy mass.", "These masses can depend strongly on the U, and with the same U two codes differed by a quarter in one of our tests. Real carriers in such a crystal may hop as small polarons, which are left out.", "The remaining notes are on the crystal's structure and ground state.", "In our tests on oxides, the gap in r²SCAN with a U missed measured ones by 0.5 eV on average, and was about as often too wide as too narrow.", "r²SCAN+U can choose the wrong magnetic order, or give one to a crystal that really has none."], "caution": "Some of these results are doubtful; see the notes after them.", "values": {"electron_mass_mₑ": 0.25, "electron_masses_by_direction_mₑ": {"along a": 0.14, "along c": 0.34, "along b": 0.64}, "electron_density_of_states_mass_mₑ": 0.35, "effective_density_of_conduction_states_at_300_K_per_cm3": 5.2e+18, "distance_to_the_next_conduction_band_of_its_spin_eV": 1.5, "hole_mass_mₑ": 1.0, "hole_masses_by_direction_mₑ": {"along a": 0.4, "along c": 3.0, "along b": 21}, "hole_density_of_states_mass_mₑ": 3.4, "effective_density_of_valence_states_at_300_K_per_cm3": 1.6e+20, "distance_to_the_next_valence_band_of_its_spin_eV": 0.11}, "structure": {"cell": {"a": 5.193, "b": 8.673, "c": 4.936}, "sites": [["Ni", "4b", 0, 0.0191, 0.25], ["Sb", "4b", 0, 0.6636, 0.25], ["O", "8c", 0.1548, 0.1669, 0.9713]], "relaxed_in": "r²SCAN+U (U = 2.4 eV on Ni)", "starting_structure": "a calculated one from the Alexandria database"}, "ground_state": {"method": "r²SCAN+U", "program": "dft", "energy_above_hull_meV_per_atom": 295, "magnetic_order": "antiferromagnetic"}, "notes_on_the_results": {"notes": ["The gap of these bands, 0.37 eV, is well under HSE06's, 0.83, but HSE06 can overstate the gaps of such compounds, so either may be the nearer.", "The real crystal may be a metal, without these band edges.", "The magnetic cell is twice as large as the crystal's primitive cell. That folds the bands, so the next band can be the same one, brought from another wavevector.", "The remaining notes are on the crystal's structure and ground state.", "The lowest calculated mixture of competing phases rests on the fitted energy of Ni, with which that metal's compounds are usually off by 0.1 eV for each of its atoms, and seldom by over 0.3. Alloys and other metal-rich compounds of Ni are left out in r²SCAN+U, and one of them might lower the mixture."]}, "run_times": {"this_property": ["r²SCAN+U single point with band energies, 6 runs (16 atoms, 420 k-points, spin-polarised): from 26 s (bands at 1 k-point) to 87 s (bands at 320 k-points) on 16 vCPUs (AMD EPYC), summing to 6.3 min.", "BoltzTraP2, band interpolation and Boltzmann transport (16 atoms, 6 bands, 591 irreducible k-points): 7 s on 4 vCPUs (AMD EPYC).", "Together these used 1.7 vCPU-hours."]}}